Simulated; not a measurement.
{"formula": "LiCaPb", "space_group": "P-6m2", "property": "optical response and colour of a metal", "method": {"name": "r²SCAN", "program": "our DFT code", "known_error": "In our tests on 21 metals, its reflectance near 633 nm missed the measured one by 4 percentage points in the median, but by 19 to 28 in copper, TiN and AuAl₂, and in an earlier test by 38 in VN."}, "notes": ["The spectrum is that of independent particles, without local fields or spin–orbit coupling. The free electrons' damping isn't calculated, but taken as 0.1 eV. The transitions between bands are smeared by 0.1 eV, and their lifetimes, which would smooth peaks and dips, are left out.", "A reflectance is a flat surface's at normal incidence, and the colour is that of its mirror reflection in daylight. They and ε are means over polarisations. The film is free-standing and has that mean ε, and the sunlight is AM1.5G. The sphere is far smaller than the wavelength, and a value for a range is a mean over photon energy.", "The lowest plasmon is taken as the first energy at which ε₁ rises through zero with an ε₂ under 2, or under 5 if that zero is sharp. The strongest peak of energy loss can lie far higher. Over 8 eV ε₁ often grazes zero, so the plasmon can be many eV wide, and another zero could have counted. Its energy hasn't been tested against measurement."], "structure": {"cell": {"a": 4.946, "c": 10.957}, "sites": [["Li", "1a", 0, 0, 0], ["Li", "2h", "1/3", "2/3", 0.3039], ["Ca", "1f", "2/3", "1/3", 0.5], ["Ca", "2i", "2/3", "1/3", 0.1662], ["Pb", "1c", "1/3", "2/3", 0], ["Pb", "2g", 0, 0, 0.3478]], "relaxed_in": "r²SCAN", "starting_structure": "a measured one from the Crystallography Open Database"}, "values": {"unscreened_plasma_energy_of_free_electrons_eV": 2.59, "polarisation_of_plasmon_and_onset": "none, as they are those of the mean ε", "lowest_plasmon_eV": 11.32, "interband_onset_eV": null, "reflectance_percent": {"450 nm": 55, "550 nm": 51, "633 nm": 46, "650 nm": 46}, "permittivity_at_633_nm": {"ε1": 5.6, "ε2": 13}, "interband_ε2": {"0.5 eV": 20, "0.75 eV": 8.2, "1 eV": 6.6, "1.25 eV": 12, "1.5 eV": 25, "2 eV": 13, "3 eV": 7.3, "5 eV": 4.8}, "colour_CIELAB": {"L*": 76, "a*": -7, "b*": -4, "C*": 8}, "sunlight_absorbed_by_an_opaque_piece_percent": 54, "daylight_through_a_10_nm_film_percent": 25, "width_of_hyperbolic_range_eV": 0.0, "absorption_of_a_small_sphere_in_water_um2_per_um3": {"400 to 700 nm": 17, "700 to 1350 nm": 4.8}, "mean_interband_ε2_from_800_to_2500_nm": 13}, "ground_state": {"method": "r²SCAN", "program": "our DFT code", "energy_above_hull_meV_per_atom": 0, "magnetic_order": "none"}, "repeats": [{"of": "a metal's optical spectrum", "report": ["Where the record gives no value, any figure that this repeat has for it isn't a value either.", "Optical spectrum by independent particles, in VASP with r²SCAN, on the structure that r²SCAN relaxed in our DFT code, without local fields or spin–orbit coupling. It takes from our DFT code what the highest bands add to ε₁. The free electrons' damping isn't calculated, but taken as 0.1 eV. VASP smears the transitions by 0.21 eV, against 0.1 in our DFT code, so more of the lowest ones' absorption can show at 0.5 eV.", "The free electrons' plasma energy is 2.62 eV (2.5 across c and 2.8 along c). The mean ε₁ first rises through zero at 0.73 eV, but with an ε₂ of 12 that is too damped to count as a plasmon. The lowest zero that is sharp, or has little loss, is the plasmon at 11.31 eV.", "The transitions between bands give a mean ε₂ of 19 at 0.5 eV, 9.2 at 1 eV, 15 at 2 eV, 7.8 at 3 eV and 5.0 at 5 eV. Up to 8 eV, it has peaks of 20 at 1.5 eV, 19 at 2.3 eV and 11 at 4.0 eV. It is already over 1 at 0.3 eV, the lowest energy that is looked at, so no onset is given. A clear window, in which it stays under 1 just above the plasmon, is looked for only where the plasmon lies under 5 eV.", "At 633 nm (1.96 eV) the mean ε is 5.9 + 15i, which carries no surface plasmon at this wavelength, so that the quality −ε₁/ε₂ counts as 0, and a flat surface reflects 46%, as a mean over polarisations. By axis, ε is 12 + 11i across c and −5.5 + 22i along c. By axis it reflects 40% across c and 60% along c, a contrast of 21 points by the unrounded values.", "It reflects 54% at 450 nm, 50% at 550 nm and 46% at 650 nm. In daylight that is a lightness L* of 76, with a* = −4 (red is positive and green negative) and b* = −3 (yellow is positive and blue negative), for a chroma of 5.", "An opaque piece absorbs 54% of sunlight (AM1.5G), and a free film 10 nm thick, with its ε averaged over directions, would pass 26% of daylight.", "A sphere of it in water, far smaller than the wavelength, has a cross-section for absorption, in μm² for each μm³, of 17 from 400 to 700 nm and 4.8 from 700 to 1350 nm, as means over photon energy. Between 0.5 and 5 eV its most prominent peak is at 3.42 eV, where it is 41 and ε is −2.6 + 4.8i for the polarisation that absorbs most. By 5 eV it has risen further, to 110. The sphere's plasmon needs ε₁ near −3.5 and a small ε₂.", "From 800 to 2500 nm the transitions between bands give a mean ε₂ of 14. Within that range their ε₂ is 19 at 0.5 eV, 10 at 0.75 eV, 9.2 at 1 eV, 14 at 1.25 eV and 20 at 1.5 eV.", "From 2.82 eV to 4.01 eV, ε₁ is negative for one polarisation and positive for another, and that is the widest of several such stretches. But to count as hyperbolic it has to be larger in size than ε₂ in both, and no such range is 0.05 eV wide. Within that stretch it comes nearest at 3.42 eV, where ε is 3.4 + 9.6i across c and −2.6 + 4.8i along c.", "These values are from the mean of the spectra on several k-meshes, whose plasma energies are 2.6, 2.6 and 2.6 eV."]}], "notes_on_the_results": {"notes": ["The mean ε₁ first rises through zero at 0.77 eV, but with an ε₂ of 9.2 that is too damped to count as a plasmon. The lowest zero that is sharp, or has little loss, is the plasmon at 11.32 eV.", "Up to 8 eV, the mean ε₂ of the transitions between bands has local peaks of 26 at 1.5 eV, 22 at 2.3 eV and 12 at 4.0 eV. It is already over 1 at 0.3 eV, the lowest energy that is looked at, so no onset is given. A clear window, in which it stays under 1 just above the plasmon, is looked for only where the plasmon lies under 5 eV.", "At 633 nm, by axis, ε is 11 + 11i across c and −5.9 + 18i along c. Depending on the polarisation, it reflects 39% across c and 59% along c, a contrast of 20 points.", "Between 0.5 and 5 eV, a small sphere of it in water absorbs with its most prominent peak at 3.46 eV, where its cross-section for each volume is 42 μm² per μm³ and ε is −2.2 + 4.4i for the polarisation that absorbs most. By 5 eV that cross-section has risen further, to 116. The sphere's plasmon needs ε₁ near −3.5 and a small ε₂.", "From 2.85 eV to 3.72 eV, ε₁ is negative for one polarisation and positive for another, and that is the widest of several such stretches. But to count as hyperbolic it has to be larger in size than ε₂ in both, and no such range is 0.05 eV wide. Within that stretch it comes nearest at 3.32 eV, where ε is 4.0 + 8.8i across c and −3.2 + 4.8i along c."]}, "run_times": {"this_property": ["Our DFT code, r²SCAN single point with independent-particle optics (9 atoms, 324 k-points, 80 empty bands): 23 min on 4 vCPUs (AMD EPYC)."]}}